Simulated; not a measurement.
{"formula": "K2Hg3F8", "space_group": "C2/m", "property": "band gap", "method": {"name": "HSE06, without phonons or spin–orbit coupling, but for the values that name the coupling", "program": "dft", "known_error": "In our tests on 150 semiconductors to which it gave 1 to 4 eV, HSE06 missed the measured gap by 0.3 eV on average, and was up to about 1 eV too narrow in ionic ones."}, "notes": ["The change that spin–orbit coupling makes to the gap is from HSE06 made self-consistent with it.", "In our tests on 16 gaps under 4 eV, HSE06 with the coupling was 0.2 eV narrower than measured on average, and it can be 1 eV narrower in an ionic crystal.", "Coordinates of k are in the reciprocal axes of the conventional cell."], "structure": {"cell": {"a": 12.489, "b": 7.181, "c": 6.011, "beta": 111.45}, "sites": [["K", "4i", 0.2816, 0, 0.8475], ["Hg", "2a", 0, 0, 0], ["Hg", "4h", 0, 0.258, 0.5], ["F", "4i", 0.1002, 0, 0.4249], ["F", "4i", 0.3973, 0, 0.5636], ["F", "8j", 0.1099, 0.212, 0.8977]], "relaxed_in": "r²SCAN", "starting_structure": "a calculated one from the Alexandria database"}, "values": {"band_gap_eV": 3.76, "gap_type": "indirect", "valence_top_at": "zone-boundary point k = (0, 0, 0.5)", "conduction_bottom_at": "Γ", "least_direct_gap_eV": 3.85, "least_direct_gap_at": "Γ", "band_gap_with_spin_orbit_eV": 3.66, "least_direct_gap_with_spin_orbit_eV": 3.73}, "ground_state": {"method": "r²SCAN", "program": "dft", "energy_above_hull_meV_per_atom": 33, "band_gap_eV": 2.46, "band_gap_with_spin_orbit_eV": 2.35, "magnetic_order": "none"}, "run_times": {"this_property": ["HSE06 single point with band energies (13 atoms, 48 k-points, bands at 3 k-points): 26 s on 16 vCPUs (Intel Xeon).", "HSE06 single point with band energies (13 atoms, 24 k-points, bands at 1 k-point): 11 s on 16 vCPUs (AMD EPYC).", "HSE06+SOC single point with band energies (13 atoms, 24 k-points, bands at 1 k-point): 2.5 min on 16 vCPUs (AMD EPYC).", "Together these used 50 vCPU-minutes."]}}